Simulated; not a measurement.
{"material": "amorphous Sb₃₇Ge₆Te₅₇", "nominal_atomic_percent": {"Ge": 6.0, "Sb": 37.0, "Te": 57.0}, "how_its_cells_were_made": "A learned potential (a NEP) cooled 6 melts of about 100 atoms (starting temperature 1200 K) at 2.1 to 6.3 K/ps, under 0.3 GPa, and another, PET-MAD, annealed them. VASP, in r²SCAN+rVV10 without spin, then relaxed each glass's atoms and volume at 0 K. The melts were cooled under a load, which was chosen to bring six trial glasses near their measured densities. So fast a quench leaves more disorder than a real glass has, and the composition may really crystallise or unmix.", "remarks": ["Some of these results are doubtful; see the notes after them."], "cell": "Number 1 of 5. One cell's values scatter about the glass's.", "atoms_in_the_cell": {"Ge": 6, "Sb": 36, "Te": 56}, "structure": {"method": "A learned potential's quench, last relaxed in r²SCAN+rVV10 by our DFT code.", "cubic_cell_side_angstrom": 15.125, "positions_angstrom": {"Ge": [[5.99, 14.85, 8.15], [15.07, 6.2, 4.62], [6.9, 9.25, 11.72], [10.62, 14.86, 13.46], [11.28, 3.58, 0.93], [14.1, 12.46, 4.59]], "Sb": [[5.27, 4.03, 14.7], [2.01, 10.87, 12.17], [1.79, 0.8, 1.6], [6.54, 6.68, 8.4], [3.14, 10.5, 4.97], [11.42, 7.3, 15.12], [14.18, 13.65, 12.87], [10.32, 7.71, 6.77], [1.17, 3.99, 11.77], [11.0, 2.92, 3.64], [6.51, 10.76, 8.09], [12.72, 14.61, 1.69], [4.78, 7.48, 12.45], [8.8, 12.69, 11.03], [11.76, 9.9, 3.51], [7.77, 3.14, 6.81], [11.13, 9.8, 11.67], [11.73, 2.23, 13.69], [4.31, 12.38, 1.59], [3.45, 7.74, 5.85], [2.69, 14.64, 10.49], [0.75, 9.84, 2.4], [5.52, 1.39, 2.46], [1.56, 3.75, 1.9], [8.66, 6.67, 3.08], [10.46, 2.5, 9.97], [14.6, 12.46, 8.9], [13.99, 5.47, 8.82], [4.36, 2.98, 9.18], [14.71, 2.3, 5.95], [9.1, 14.61, 5.14], [8.98, 5.99, 11.51], [8.12, 12.29, 0.15], [0.37, 7.51, 13.79], [3.03, 0.73, 7.87], [7.65, 10.52, 4.48]], "Te": [[7.48, 2.45, 0.31], [0.74, 7.95, 10.95], [6.71, 13.57, 2.44], [9.37, 5.28, 0.25], [2.25, 5.4, 14.01], [7.11, 7.84, 5.31], [6.22, 6.79, 14.77], [9.62, 0.68, 2.56], [11.39, 6.89, 4.08], [3.22, 0.2, 3.93], [13.4, 9.64, 1.04], [13.29, 5.32, 0.77], [15.0, 15.0, 10.28], [5.1, 4.42, 6.76], [13.73, 2.0, 3.17], [0.87, 7.4, 6.89], [12.89, 3.68, 10.85], [2.23, 9.34, 14.87], [11.54, 12.77, 14.78], [2.49, 5.9, 10.13], [8.3, 13.33, 8.29], [5.81, 11.55, 10.76], [6.09, 5.38, 10.99], [4.34, 4.24, 2.3], [6.51, 0.81, 5.67], [10.61, 1.38, 6.46], [8.51, 8.61, 9.67], [4.92, 9.87, 2.87], [11.32, 14.41, 10.96], [4.38, 8.57, 8.53], [0.05, 13.17, 2.34], [14.28, 10.62, 12.04], [3.08, 1.97, 12.07], [11.93, 7.16, 12.31], [5.59, 11.28, 14.43], [11.62, 13.01, 3.95], [8.04, 4.05, 3.94], [9.55, 5.04, 8.89], [1.87, 7.28, 2.99], [14.27, 9.9, 5.14], [0.15, 13.84, 6.44], [7.0, 1.76, 9.56], [8.96, 9.78, 13.44], [7.95, 14.55, 13.1], [4.2, 0.81, 0.07], [12.83, 4.36, 6.51], [1.3, 2.96, 8.4], [1.64, 3.96, 4.79], [8.99, 9.91, 2.03], [4.76, 12.3, 6.41], [2.13, 11.74, 9.24], [14.28, 1.0, 14.49], [9.04, 3.17, 12.37], [12.56, 7.97, 8.55], [1.78, 13.31, 13.62], [10.21, 10.47, 6.24]]}}, "density": {"method": "The volume that VASP's r²SCAN+rVV10 gave after the learned potential's quench.", "known_error": "It was about 4% under the measured density in 32 chalcogenide glasses and films.", "g_per_cm3": 5.74}, "thermal_conductivity": {"method": "Calculated by the harmonic theory of Allen and Feldman, in r²SCAN+rVV10 without spin, by our plane-wave PAW DFT code. That relaxed the cell's atoms again at its volume, to 0.003 eV/Å, and found its force constants by perturbation theory, at 300 eV and Γ. They were interpolated to 4×4×4 wavevectors. The long-ranged forces of the Born charges are left out in this cell, where the filled and empty levels at that k-point, which may be a defect's, lie within 0.5 eV, and the levels there are smeared by 0.05 eV. A mode's diffusivity sums its couplings to the others by the heat flux, and we gave that sum's delta function a Gaussian's standard deviation of 0.27 meV, which is four spacings of the lower half of the modes. The modes have Bose–Einstein statistics, and the structure is frozen at every temperature. Anharmonicity, the long free paths of sound waves, any electrons' heat and a film's interfaces are left out.", "known_error": "It usually reads low, and it failed its check on changes. For about 35 chalcogenide glasses and films at room temperature, it gave a median of about 0.75 of the measured value, and 0.6 to 1.15 for eight in ten. Most bulk selenides read about 0.7, as did Ge₂Sb₂Te₅, the best-measured film, while one laboratory's films and two Te-rich glasses mostly read high. It followed the changes among bulk Ge–Ga–Se glasses, but among like tellurides it did worse than assuming none. Other temperatures are unchecked, and many such glasses soften or crystallise below 600 K.", "at_300_k_w_per_m_k": 0.154, "along_x_y_and_z_at_300_k_w_per_m_k": [0.143, 0.161, 0.159], "by_temperature_w_per_m_k": {"100 K": 0.145, "150 K": 0.15, "200 K": 0.153, "250 K": 0.154, "300 K": 0.154, "400 K": 0.155, "500 K": 0.155, "600 K": 0.155}}, "notes_on_the_results": {"remarks": ["5 of the 6 melts showed Bragg peaks at first, and ended amorphous only when cooled again, faster.", "1 of the 6 melts ended with crystallites or stacked layers, and is left out."]}, "run_times": ["r²SCAN+rVV10 relaxation, perturbation theory and Allen–Feldman sums in our DFT code (98 atoms): 3,101 s on 16 vCPUs (AMD EPYC)."]}